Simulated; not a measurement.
{"formula": "FeTe2O5Br", "space_group": "P2_1/c", "property": "sound speeds, the Debye temperature, and rough estimates of the thermal conductivity", "method": {"name": "Christoffel's equation for sound, starting from the crystal as relaxed in BLYP", "program": "dft", "in_general": "The elastic constants, from strained cells in the ground state's own method, give the speeds and the Debye temperature. Cahill's model gives the conductivity of a glass, and Slack's formula a rough one for the crystal, with no scattering calculated and the anharmonicity guessed from Poisson's ratio. In our test on 51 measured crystals, with r²SCAN's elastic constants, Slack's was typically off by a factor of 2.6, either way. The ground state's own program gives the stresses. Our own scripts fit the elastic constants to them, and apply the published formulas."}, "caution": "Some of these results are doubtful; see the notes after them.", "structure": {"cell": {"a": 22.173, "b": 6.78, "c": 15.195, "beta": 101.61}, "sites": [["Fe", "4e", 0.0358, 0.2046, 0.1368], ["Fe", "4e", 0.0721, 0.0068, 0.4603], ["Te", "4e", 0.0638, 0.6897, 0.1989], ["Te", "4e", 0.1165, 0.5171, 0.4926], ["Te", "4e", 0.1675, 0.2177, 0.3237], ["Te", "4e", 0.2167, 0.0663, 0.6001], ["Br", "4e", 0.2242, 0.6049, 0.7483], ["Br", "4e", 0.2965, 0.638, 0.0355], ["O", "4e", 0.0041, 0.2276, 0.2449], ["O", "4e", 0.0206, 0.5125, 0.1026], ["O", "4e", 0.0519, 0.7121, 0.4435], ["O", "4e", 0.0546, 0.573, 0.6287], ["O", "4e", 0.0689, 0.2179, 0.0095], ["O", "4e", 0.1124, 0.0341, 0.3617], ["O", "4e", 0.1233, 0.2167, 0.7052], ["O", "4e", 0.1235, 0.041, 0.8698], ["O", "4e", 0.1438, 0.5828, 0.0553], ["O", "4e", 0.2052, 0.2689, 0.5154]], "relaxed_in": "BLYP", "starting_structure": "a measured one from the Crystallography Open Database"}, "values": {"longitudinal_sound_speed_of_a_polycrystal_in_km/s": null, "shear_sound_speed_of_a_polycrystal_in_km/s": null, "Debye_mean_of_the_sound_speeds_in_km/s": null, "highest_sound_speed_in_any_direction_in_km/s": null, "lowest_sound_speed_in_any_direction_in_km/s": null, "acoustic_impedance_of_a_polycrystal_in_MRayl": null, "Debye_temperature_from_the_elastic_constants_in_K": null, "least_lattice_thermal_conductivity_at_300_K_by_Cahill's_model_in_W/(m_K)": null, "lattice_thermal_conductivity_at_300_K_by_Slack's_formula_in_W/(m_K)": null}, "notes_on_the_results": {"notes": ["Sound, from the elastic constants by the DFT code's BLYP: there are no speeds to give.", "Elastic constants in GPa (atoms relaxed under strains of about 1%, x along a and y in the plane of a and b): C₁₁ = 0.0, C₁₂ = 0.4, C₁₃ = 0.9, C₂₂ = 39.9, C₂₃ = 8.8, C₃₃ = 21.2, C₄₄ = 9.9, C₅₅ = 0.9, C₆₆ = 0.4, C₁₅ = −0.2, C₂₅ = −1.8, C₃₅ = −4.4, C₄₆ = −2.0.", "No moduli are given, since the strain ε₁ costs too little to tell whether the crystal is mechanically stable."], "on_the_method": {"caveats": ["Its layers, chains or molecules are all but unbound in this functional, so its volume probably depends on where the relaxation stopped."]}}, "run_times": {"this_calculation": ["BLYP relaxation in a fixed cell for the elastic constants, 8 runs (144 atoms, 15 k-points, spin-polarised, cell with vacuum): from 20 min to 1.7 h (both of those: 9 steps) on 32 vCPUs, summing to 4.7 h.", "BLYP relaxation in a fixed cell for the elastic constants (144 atoms, 15 k-points, spin-polarised, cell with vacuum, 1 step): 14 min on 16 vCPUs (Intel Xeon).", "BLYP single point for the elastic constants (144 atoms, 15 k-points, spin-polarised, cell with vacuum): 5.0 min on 16 vCPUs (AMD EPYC).", "Together these used 155 vCPU-hours."]}}